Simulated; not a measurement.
{"formula": "SrZn3Ge2", "space_group": "C2/m", "property": "electric field gradients and quadrupole couplings", "method": {"name": "r²SCAN", "program": "dft", "known_error": "In our tests on 74 crystals, 83 quadrupole couplings of various elements lay typically 10% from the measured ones, and within 25% four times in five, though small ones can be far off."}, "notes": ["The gradients are for atoms at rest. Vzz is the tensor's principal value of largest size. A coupling is the size of eQVzz/h, for the isotope's tabulated quadrupole moment Q (Stone, IAEA, INDC(NDS)-0833, 2021). A site's number counts its element's sites in the structure's order."], "caution": "Some of these results are doubtful; see the notes after them.", "values": {"sites": {"Sr": {"Vzz_1e21_V_per_m2": 0.64, "asymmetry": 0.73, "isotope": "87Sr", "quadrupole_coupling_size_MHz": 4.74, "highest_NQR_line_MHz": 0.755}, "Zn1": {"Vzz_1e21_V_per_m2": -1.67, "asymmetry": 0.68, "Vzz_axis": "at 54° to its shortest bond (to Ge)", "isotope": "67Zn", "quadrupole_coupling_size_MHz": 4.92, "highest_NQR_line_MHz": 1.37}, "Zn2": {"Vzz_1e21_V_per_m2": -2.63, "asymmetry": 0.61, "Vzz_axis": "along its bonds to Ge and Zn", "isotope": "67Zn", "quadrupole_coupling_size_MHz": 7.75, "highest_NQR_line_MHz": 2.19}, "Zn3": {"Vzz_1e21_V_per_m2": -3.19, "asymmetry": 0.9, "Vzz_axis": "towards a neighbouring Ge", "isotope": "67Zn", "quadrupole_coupling_size_MHz": 9.41, "highest_NQR_line_MHz": 2.53}, "Ge1": {"Vzz_1e21_V_per_m2": 3.77, "asymmetry": 0.49, "isotope": "73Ge", "quadrupole_coupling_size_MHz": 17.9, "highest_NQR_line_MHz": 2.92}, "Ge2": {"Vzz_1e21_V_per_m2": 9.4, "asymmetry": 0.11, "isotope": "73Ge", "quadrupole_coupling_size_MHz": 44.5, "highest_NQR_line_MHz": 7.41}}}, "structure": {"cell": {"a": 16.233, "b": 4.157, "c": 7.667, "beta": 113.79}, "sites": [["Sr", "4i", 0.1459, 0, 0.0618], ["Zn", "4i", 0.0447, 0, 0.3924], ["Zn", "4i", 0.3193, 0, 0.5574], ["Zn", "4i", 0.406, 0, 0.3337], ["Ge", "4i", 0.1995, 0, 0.6883], ["Ge", "4i", 0.4849, 0, 0.82]], "relaxed_in": "r²SCAN", "starting_structure": "a calculated one from the Alexandria database"}, "ground_state": {"method": "r²SCAN", "program": "dft", "energy_above_hull_meV_per_atom": 76, "magnetic_order": "none"}, "notes_on_the_results": {"notes": ["At Zn1, a coarser mesh of k-points changes the gradient by 7%.", "At Sr, Ge1 and Ge2, a coarser mesh of k-points may change the gradient by up to a quarter, or by 0.04 × 10²¹ V/m² where it is small.", "Where the asymmetry is near 1, Vzz's sign and axis say little."]}, "run_times": {"this_property": ["r²SCAN single point with electric field gradients, 2 runs (12 atoms): 13 s (384 k-points) and 43 s (972 k-points) on 16 vCPUs (Intel Xeon)."]}}